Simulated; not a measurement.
{"property": "hyperfine couplings of a paramagnetic defect, as ESR and ENDOR would see them", "host": "monoclinic HfO₂", "formula": "HfO2", "defect": "Rh on a site of Hf", "symbol": "Rh_Hf", "charge": -2, "spin_S": "1/2", "method": "Every coupling is calculated by DFT, and not measured, in the plane-wave PAW program VASP 6.6.1 (a patched build), with the tensors as in Szász, Hornos, Marsman and Gali (Phys. Rev. B 88, 075202). Each is under its method's name: the screened hybrid HSE06; DD-PBE0, an unscreened hybrid with a share of 1/ε∞ = 0.22 of exact exchange (with ε∞ from r²SCAN in our DFT code); the meta-GGA r²SCAN; or the GGA PBEsol. With less exact exchange a trapped carrier tends to spread further. The cell has 144 sites, on r²SCAN's lattice from our DFT code, with the Γ point alone, a cutoff of 400 eV and the PAW files Hf_sv, O and Rh_sv_GW. The starting structure and the spin came from an earlier search over sites, shapes and spins, in r²SCAN and HSE06 in our DFT code. HSE06 relaxed it at that spin, aiming at forces under 0.05 eV/Å. Each method was then made self-consistent at that one structure and spin, from HSE06's orbitals. The contact term includes VASP's perturbative term for the core's polarisation at O and Rh, which VASP finds with a GGA's potential in every method. It leaves out the frozen core's polarisation at Hf. No quadrupole coupling is given for Hf, as the field gradient there depends too much on the PAW file or on spin–orbit coupling. The calculation is scalar-relativistic, with no spin–orbit coupling, and so has no g shift and no orbital term. It has no vibrations either. Nuclear spins, moments and abundances are from EasySpin's table, after Stone (IAEA INDC(NDS)-0658 and 0650).", "lab_check": "For transition-metal guests' own nuclei, the method missed its check against 28 measured couplings: HSE06's median error in a coupling's size was 39%, with 8 within 30%. DD-PBE0's was 39%, r²SCAN's 51% and PBEsol's 48%. Even the 16 d³ and d⁵ ions of V to Fe, which have little orbital moment, were all too small in size in HSE06, by 30 to 57%. The 5 d⁷ and d⁸ ions of Co, Ni and Cu, whose orbital term is left out, were all too large, by 15 to 216%. For nuclei other than transition-metal guests' own, the method passed its check against 73 measured couplings of 45 centres: HSE06's median error in a coupling's size was 7%, with 65 within 30%. DD-PBE0's was 7%, r²SCAN's 10% and PBEsol's 19%. HSE06's median error in 16 measured quadrupole couplings' sizes was 8%, and 58 of 71 centres had the point group of their source's model. Signs weren't checked, and many of the measured values were read from abstracts or from others' tables. Another 8 measured centres have no finished calculation.", "known_error": "In tests in HSE06 on a few centres, the largest coupling of the atom with the most spin changed by up to 7% in a cell twice as large (5 centres, in SiC, AlN, Si₃N₄ and HfO₂), by up to 3% with a higher cutoff and finer grids (9 centres), and by under 1% when relaxed further (10). In the first two of those tests, weaker couplings changed by up to 11% and 6%. All of those were at the Γ point. For five more centres in smaller cells of InGaZnO₄, In₂O₃ and ZnO, three of them at a mean-value point, the higher cutoff and finer grids changed none by over 4%. In narrower gaps the spin reaches further, and the errors are larger: for Se⁺ in Si, in PBEsol, 512 sites on a mesh changed the nearest Si's coupling by about 20%, and a weaker one by over a factor of two. Each PAW file was tested on a few small radicals or free ions, against all-electron X2C in PySCF in the same functional, with the coupling's operator by our own code. Each isotope below has VASP's error in a for the worst test with s-like spin, and for the worst with pure p or d spin, whose a comes from polarisation alone, where there was such a test. Those errors are percentages of the all-electron HSE06 value, and a positive one lies on the side away from zero. With p or d spin, much of r²SCAN's and PBEsol's difference from HSE06 in a is this error in the core's treatment, so b and the atoms' spins compare the functionals more fairly. The field gradients weren't tested in that way. Quadrupole couplings of B, Zn, Ga, Ge and In may be somewhat off. Searching 47 defects again, with three times the random moves, found a state that was over 0.1 eV lower at 5 of their 154 stable charges (3%), all in oxides.", "definitions": "Couplings are for H = S·A·I, with the state's whole spin S, and include the sign of the isotope's magnetic moment. The isotropic part a is the contact term. The axial part b is half of the dipolar principal value of largest size, so an axial tensor has a + 2b along its axis and a − b across it. At g = 2, 28.0 MHz splits a line by 1 mT. Vzz is the electric field gradient's principal value of largest size, and η is |Vxx − Vyy|/|Vzz|. In the methods other than HSE06, b and Vzz are from the principal values whose axes lie nearest to HSE06's. An atom's spin is the net spin, in electrons, of all the space that is nearer to it than to any other atom, so a vacancy's is shared among its neighbours. The parts by angular momentum are those within its PAW sphere, which misses much of a diffuse orbital and can take in some of a neighbour's. Places are in Å from the defect's middle. They and the axes are in the Cartesian frame of the primitive cell below. A small v is a vacancy.", "notes": ["Another state, with S = 3/2, was relaxed too, and in HSE06 lies 0.12 eV above this one.", "Spin lies in the d shell of Rh. Except in high-spin d⁵ and octahedral d³, the missing orbital term can change its couplings by up to a factor of three, or even their sign."], "structure_in_HSE06": {"in_words": "One Rh lies 0.32 Å from a 7-fold site of Hf, with 6 O at 2.02 to 2.54 Å.", "atoms_as_element_x_y_z_spin": ["Rh 0.00 0.00 0.00 0.82", "O -1.73 1.04 0.02 0.00", "O -1.04 -1.57 0.99 0.01", "O 1.69 -1.16 -0.70 0.00", "O 1.19 1.58 -0.91 0.01", "O -0.71 -0.71 -1.96 0.10", "O 0.82 1.52 1.87 0.04", "O 1.38 -1.21 2.13 0.01"]}, "spin_on_all_atoms_by_element": {"HSE06": {"Hf": 0.01, "O": 0.17, "Rh": 0.82}, "DD-PBE0": {"Hf": 0.01, "O": 0.18, "Rh": 0.81}, "r²SCAN": {"Hf": 0.02, "O": 0.17, "Rh": 0.81}, "PBEsol": {"Hf": 0.03, "O": 0.22, "Rh": 0.75}}, "isotopes": {"¹⁰³Rh": {"I": "1/2", "γ/2π_MHz/T": -1.348, "natural_abundance_percent": 100.0, "tests_on_radicals": {"with pure d spin": {"all_electron_a_in_HSE06_MHz": 95.3, "VASP's_error_percent": {"HSE06": 2, "r²SCAN": 7, "PBEsol": 1}}}}, "¹⁷O": {"I": "5/2", "γ/2π_MHz/T": -5.774, "Q_barn": -0.0256, "natural_abundance_percent": 0.038, "tests_on_radicals": {"with s-like spin": {"all_electron_a_in_HSE06_MHz": -275, "VASP's_error_percent": {"HSE06": 3, "r²SCAN": 15, "PBEsol": 6}}, "with pure p spin": {"all_electron_a_in_HSE06_MHz": -58.8, "VASP's_error_percent": {"HSE06": 5, "r²SCAN": 69, "PBEsol": 19}}, "VASP's_error_in_b_in_HSE06_percent": 2}}, "¹⁷⁷Hf": {"I": "7/2", "γ/2π_MHz/T": 1.728, "Q_barn": 3.37, "natural_abundance_percent": 18.6, "tests_on_radicals": {"with pure d spin": "none", "with s-like spin": {"all_electron_a_in_HSE06_MHz": 511, "VASP's_error_percent": {"HSE06": 10, "r²SCAN": 10, "PBEsol": 12}}, "VASP's_error_in_b_in_HSE06_percent": -7}}}, "about_the_shells": "No symmetry was imposed on the runs. The approximate point group has those of the crystal's operations that keep the nearby atoms within 0.07 Å (0.2 Å in a flexible network, if its bonds match), and the main spins and their couplings within 15%, in HSE06 or on a mesh if one was run. Spins and tensors are averaged over it, since the supercell and its k-point often have less symmetry than the defect. Where they split like nuclei by more than that, the group found is too low. A shell is the nuclei of one element that lie about as far from the defect's middle and whose principal values match within about 5% of the largest, by symmetry or by chance. Its values are their mean, and its place, neighbours and axis are those of one of them. Only the defect's own atoms, those with the most spin and the most strongly coupled are given, and none that lies nearly as close to the defect's image in the next cell. The values are for one frozen structure, whose spin can be gathered on fewer atoms than ESR finds. A real centre that hops or tunnels between like distortions shows their average, and one on another of the host's sites may differ.", "approximate_point_group": "C1", "shells": [{"nucleus": "¹⁰³Rh", "count": 1, "role": "the defect's own and the one with the most spin in HSE06", "place_Å": "0.00 0.00 0.00", "neighbours": "5 O at 2.02 to 2.20 Å", "spin_on_each_atom": {"HSE06": 0.817, "DD-PBE0": 0.812, "r²SCAN": 0.81, "PBEsol": 0.749}, "spin_in_its_sphere_in_HSE06": {"s": 0.005, "p": 0.002, "d": 0.784}, "isotropic_a_MHz": {"HSE06": 40.3, "DD-PBE0": 39.9, "r²SCAN": 55.9, "PBEsol": 17.2}, "core's_part_of_a_in_HSE06_MHz": 15.8, "axial_b_MHz": {"HSE06": -24.7, "DD-PBE0": -24.5, "r²SCAN": -22.5, "PBEsol": -23.0}, "principal_values_in_HSE06_MHz": [81.7, 48.2, -9.04], "axis_of_b_in_HSE06": "0.32 0.33 0.89"}, {"nucleus": "¹⁷O", "count": 1, "place_Å": "-0.71 -0.71 -1.96", "from_the_nearest_atom_with_the_most_spin_Å": 2.2, "neighbours": "2 Hf at 1.98 Å and 1 Rh at 2.20 Å", "spin_on_each_atom": {"HSE06": 0.095, "DD-PBE0": 0.096, "r²SCAN": 0.099, "PBEsol": 0.11}, "spin_in_its_sphere_in_HSE06": {"s": 0.007, "p": 0.077}, "isotropic_a_MHz": {"HSE06": -62.1, "DD-PBE0": -61.4, "r²SCAN": -66.0, "PBEsol": -56.0}, "core's_part_of_a_in_HSE06_MHz": 12.7, "axial_b_MHz": {"HSE06": -16.0, "DD-PBE0": -16.2, "r²SCAN": -16.5, "PBEsol": -17.4}, "principal_values_in_HSE06_MHz": [-94.1, -46.5, -45.6], "axis_of_b_in_HSE06": "0.33 0.29 0.90", "quadrupole_coupling_eQVzz/h_MHz": {"HSE06": -1.27, "DD-PBE0": -1.31, "r²SCAN": -1.35, "PBEsol": -1.9}, "η_in_HSE06": 0.73}, {"nucleus": "¹⁷O", "count": 1, "place_Å": "0.82 1.52 1.87", "from_the_nearest_atom_with_the_most_spin_Å": 2.54, "neighbours": "3 Hf at 2.08 to 2.14 Å", "spin_on_each_atom": {"HSE06": 0.038, "DD-PBE0": 0.039, "r²SCAN": 0.04, "PBEsol": 0.045}, "spin_in_its_sphere_in_HSE06": {"s": 0.004, "p": 0.021}, "isotropic_a_MHz": {"HSE06": -37.6, "DD-PBE0": -37.8, "r²SCAN": -40.7, "PBEsol": -38.6}, "core's_part_of_a_in_HSE06_MHz": 3.1, "axial_b_MHz": {"HSE06": -4.74, "DD-PBE0": -4.82, "r²SCAN": -5.04, "PBEsol": -5.23}, "principal_values_in_HSE06_MHz": [-47.1, -32.8, -32.8], "axis_of_b_in_HSE06": "0.35 0.68 0.65", "quadrupole_coupling_eQVzz/h_MHz": {"HSE06": -0.75, "DD-PBE0": -0.73, "r²SCAN": -0.68, "PBEsol": -0.59}, "η_in_HSE06": 0.9}, {"nucleus": "¹⁷O", "count": 1, "place_Å": "-1.04 -1.57 0.99", "from_the_nearest_atom_with_the_most_spin_Å": 2.12, "neighbours": "2 Hf at 2.00 to 2.09 Å and 1 Rh at 2.12 Å", "spin_on_each_atom": {"HSE06": 0.013, "DD-PBE0": 0.014, "r²SCAN": 0.012, "PBEsol": 0.02}, "spin_in_its_sphere_in_HSE06": {"s": 0.002, "p": 0.007}, "isotropic_a_MHz": {"HSE06": -19.5, "DD-PBE0": -19.6, "r²SCAN": -20.4, "PBEsol": -21.2}, "core's_part_of_a_in_HSE06_MHz": 0.95, "axial_b_MHz": {"HSE06": -2.24, "DD-PBE0": -2.29, "r²SCAN": -2.0, "PBEsol": -2.95}, "principal_values_in_HSE06_MHz": [-24.0, -17.3, -17.2], "axis_of_b_in_HSE06": "0.50 0.65 -0.57", "quadrupole_coupling_eQVzz/h_MHz": {"HSE06": -3.13, "DD-PBE0": -3.14, "r²SCAN": -3.14, "PBEsol": -3.43}, "η_in_HSE06": 0.39}, {"nucleus": "¹⁷O", "count": 1, "place_Å": "1.19 1.58 -0.91", "from_the_nearest_atom_with_the_most_spin_Å": 2.18, "neighbours": "3 Hf at 2.10 to 2.21 Å and 1 Rh at 2.18 Å", "spin_on_each_atom": {"HSE06": 0.012, "DD-PBE0": 0.012, "r²SCAN": 0.011, "PBEsol": 0.017}, "spin_in_its_sphere_in_HSE06": {"s": 0.002, "p": 0.006}, "isotropic_a_MHz": {"HSE06": -17.8, "DD-PBE0": -18.0, "r²SCAN": -18.6, "PBEsol": -19.3}, "core's_part_of_a_in_HSE06_MHz": 0.79, "axial_b_MHz": {"HSE06": -2.09, "DD-PBE0": -2.12, "r²SCAN": -1.9, "PBEsol": -2.45}, "principal_values_in_HSE06_MHz": [-22.0, -15.8, -15.6], "axis_of_b_in_HSE06": "0.53 0.80 -0.27", "quadrupole_coupling_eQVzz/h_MHz": {"HSE06": -2.28, "DD-PBE0": -2.31, "r²SCAN": -2.4, "PBEsol": -2.66}, "η_in_HSE06": 0.14}, {"nucleus": "¹⁷O", "count": 1, "place_Å": "1.38 -1.21 2.13", "from_the_nearest_atom_with_the_most_spin_Å": 2.81, "neighbours": "3 Hf at 2.07 to 2.12 Å", "spin_on_each_atom": {"HSE06": 0.006, "DD-PBE0": 0.006, "r²SCAN": 0.006, "PBEsol": 0.007}, "spin_in_its_sphere_in_HSE06": {"p": 0.003}, "isotropic_a_MHz": {"HSE06": -3.45, "DD-PBE0": -3.51, "r²SCAN": -4.08, "PBEsol": -4.22}, "core's_part_of_a_in_HSE06_MHz": 0.49, "axial_b_MHz": {"HSE06": -1.08, "DD-PBE0": -1.1, "r²SCAN": -1.13, "PBEsol": -1.19}, "principal_values_in_HSE06_MHz": [-5.61, -2.42, -2.33], "axis_of_b_in_HSE06": "0.57 -0.57 0.59", "quadrupole_coupling_eQVzz/h_MHz": {"HSE06": 2.31, "DD-PBE0": 2.28, "r²SCAN": 2.19, "PBEsol": 1.98}, "η_in_HSE06": 0.36}, {"nucleus": "¹⁷O", "count": 1, "place_Å": "-1.73 1.04 0.02", "from_the_nearest_atom_with_the_most_spin_Å": 2.02, "neighbours": "2 Hf at 1.99 to 2.09 Å and 1 Rh at 2.02 Å", "spin_on_each_atom": {"HSE06": -0.001, "DD-PBE0": -0.001, "r²SCAN": -0.005, "PBEsol": 0.001}, "spin_in_its_sphere_in_HSE06": {"p": -0.001}, "isotropic_a_MHz": {"HSE06": -3.67, "DD-PBE0": -3.62, "r²SCAN": -2.95, "PBEsol": -3.32}, "core's_part_of_a_in_HSE06_MHz": -0.2, "axial_b_MHz": {"HSE06": -0.62, "DD-PBE0": -0.62, "r²SCAN": -0.31, "PBEsol": -0.78}, "principal_values_in_HSE06_MHz": [-4.91, -3.13, -2.97], "axis_of_b_in_HSE06": "0.84 -0.54 -0.02", "quadrupole_coupling_eQVzz/h_MHz": {"HSE06": -3.28, "DD-PBE0": -3.29, "r²SCAN": -3.35, "PBEsol": -3.56}, "η_in_HSE06": 0.29}, {"nucleus": "¹⁷⁷Hf", "count": 1, "place_Å": "0.53 -2.20 -2.33", "from_the_nearest_atom_with_the_most_spin_Å": 3.25, "neighbours": "7 O at 1.98 to 2.25 Å", "spin_on_each_atom": {"HSE06": 0.0, "DD-PBE0": 0.0, "r²SCAN": 0.001, "PBEsol": 0.002}, "isotropic_a_MHz": {"HSE06": -3.3, "DD-PBE0": -3.26, "r²SCAN": -3.95, "PBEsol": -3.55}, "axial_b_MHz": {"HSE06": -0.17, "DD-PBE0": -0.18, "r²SCAN": -0.17, "PBEsol": -0.24}, "principal_values_in_HSE06_MHz": [-3.64, -3.28, -2.97]}], "agreement_between_methods": {"about": "Each is against HSE06. The overlap is 1 − Σ|s − s′|/Σ(|s| + |s′|) over all atoms, and is 1 where their spins are the same. The counts and the mean are over the shells above that have a principal value of 5 MHz or more in HSE06, and the mean is of the changes' sizes, in the principal value whose axis lies nearest to that of HSE06's largest. DD-PBE0 has nearly HSE06's share of exact exchange in this host, so their agreement is little test.", "DD-PBE0": {"overlap_of_the_atoms'_spins": 1.0, "shells_with_the_same_sign_of_a": "6 of 6", "same_strongest_shell": true, "mean_change_in_the_largest_principal_value_percent": 1}, "r²SCAN": {"overlap_of_the_atoms'_spins": 0.98, "shells_with_the_same_sign_of_a": "6 of 6", "same_strongest_shell": true, "mean_change_in_the_largest_principal_value_percent": 8}, "PBEsol": {"overlap_of_the_atoms'_spins": 0.93, "shells_with_the_same_sign_of_a": "6 of 6", "same_strongest_shell": true, "mean_change_in_the_largest_principal_value_percent": 13}}, "host_crystal": {"space_group": "P2_1/c", "primitive_cell_Å": ["5.1136 0.0000 -0.0068", "0.0000 5.1816 0.0000", "-0.8647 0.0000 5.2237"], "supercell_matrix": [[-1, 2, -1], [1, 2, 1], [2, -1, -1]], "nearest_image_Å": 12.4}, "run_times": ["a rough start in PBEsol or PBEsol+U, an HSE06 relaxation, and the couplings in HSE06 and then in the three other methods, in VASP (144 atoms): 8,912 s on 16 vCPUs (Intel Xeon).", "a rough start in PBEsol or PBEsol+U and an HSE06 relaxation of the other state, in VASP (144 atoms): 9,248 s on 16 vCPUs (Intel Xeon)."]}